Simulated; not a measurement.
{"formula": "C4H12Cl2FeO4", "space_group": "P2_1/c", "property": "magnetic ground state among collinear orders", "method": {"name": "r²SCAN+rVV10", "program": "dft", "known_error": "On insulators without a U in our tests, it told rightly whether a magnet has a net moment or is an antiferromagnet in 124 of 135, missed measured ordered moments by 0.4 μB on average, and gave an order to 9 of 22 that really have none. Its competing phases and elements may have used one too. Put on one zero, their energies agreed within 0.13 meV per atom in nine of ten, but about one magnetic run in fifty ended in another state."}, "notes": ["The moments are spins alone, and a site's is that within a sphere whose radius is about 0.4 of its atom's shortest bond.", "Without a U, the gap in r²SCAN+rVV10 of a compound with moments on an open d shell can be several times too narrow."], "caution": "Some of these results are doubtful; see the notes after them.", "structure": {"cell": {"a": 6.777, "b": 9.263, "c": 7.947, "beta": 118.72}, "sites": [["Fe", "2a", 0, 0, 0], ["H", "4e", 0.0634, 0.0891, 0.3435], ["H", "4e", 0.1084, 0.5774, 0.858], ["H", "4e", 0.2642, 0.2073, 0.8661], ["H", "4e", 0.3294, 0.5143, 0.223], ["H", "4e", 0.4726, 0.6218, 0.7541], ["H", "4e", 0.4485, 0.704, 0.4487], ["C", "4e", 0.4082, 0.1384, 0.9515], ["C", "4e", 0.4711, 0.0516, 0.8241], ["O", "4e", 0.1178, 0.0106, 0.2935], ["O", "4e", 0.3449, 0.0439, 0.0615], ["Cl", "4e", 0.0638, 0.7389, 0.0274]], "relaxed_in": "r²SCAN+rVV10", "starting_structure": "a measured one from the Crystallography Open Database"}, "values": {"magnetic_order": "antiferromagnetic", "kind_of_order_is_decided_in_this_method": true, "net_moment_μB_per_formula_unit": 0.0, "site_moments_μB": {"Fe": [3.42, -3.42], "Cl": [0.03, -0.03]}, "list_of_orders": [{"order": "the ground state's order (spins opposed in all of the Fe–Fe pairs at 6.10 Å and none at 6.78 Å)", "energy_meV_per_magnetic_atom": -2.1}, {"order": "spins opposed in all of the Fe–Fe pairs at 6.10 Å and all at 6.78 Å", "energy_meV_per_magnetic_atom": -2.0}, {"order": "spins opposed in half of the Fe–Fe pairs at 6.10 Å and none at 6.78 Å", "energy_meV_per_magnetic_atom": -1.1}, {"order": "spins opposed in half of the Fe–Fe pairs at 6.10 Å and all at 6.78 Å", "energy_meV_per_magnetic_atom": -1.0}, {"order": "parallel spins", "energy_meV_per_magnetic_atom": 0}]}, "ground_state": {"method": "r²SCAN+rVV10", "program": "dft", "energy_above_hull_meV_per_atom": 125}, "notes_on_the_results": {"notes": ["By their coarse meshes of k-points, the list's energies can be several meV off.", "Spins are opposed in all of the Fe–Fe pairs at 6.10 Å and in none at 6.78 Å. The spins form alternating (010) layers, 4.6 Å apart. With its spins parallel, the net moment is 4.00 μB per formula unit, which counts the spin outside the spheres too.", "This is the lowest state found from seven collinear starts. The list's distances and energies, per Fe, are from rougher runs with fewer k-points, on the structure relaxed from parallel spins. With the full k-points, and relaxed only where that promised a gain, this state lies 2.1 meV per Fe below parallel spins. Relaxing this order promised next to no gain, so its structure is the one to which the parallel start relaxed. The list leaves out further states, from −0.1 up."]}}